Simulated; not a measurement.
{"formula": "Cs6ZnCl8", "space_group": "R-3", "property": "spin–orbit splittings at the band edges", "method": {"name": "r²SCAN with spin–orbit coupling", "program": "dft", "known_error": "In our tests on 11 semiconductors with no atom heavier than tellurium, r²SCAN's split-off energies were typically 5% under the measured ones (in Carrier and Wei, arXiv:cond-mat/0403409), while its gaps are usually too narrow, and its spin splittings have had only one test against measurement (Sakano et al., arXiv:1205.3005)."}, "notes": ["The bands, and so the gap, were made self-consistent with spin–orbit coupling, with no atom moved.", "The crystal has an inversion, which with time reversal keeps every level twofold, so no band's spins are split.", "Coordinates of k are in the reciprocal axes of the conventional cell.", "The remaining notes are on the crystal's structure and ground state.", "The gap of a halide in r²SCAN+rVV10 is typically 25 to 35% too narrow, by our tests."], "values": {"r²SCAN_gap_without_the_coupling_eV": 5.05, "r²SCAN_gap_with_the_coupling_eV": 5.01, "valence_top_at": "zone-boundary point k = (0, 0, 1.5)", "conduction_bottom_at": "Γ", "valence_spin_splitting_meV": 0, "valence_spin_splitting_coefficient_α_eV_Å": 0, "conduction_spin_splitting_meV": 0, "conduction_spin_splitting_coefficient_α_eV_Å": 0}, "structure": {"cell": {"a": 9.677, "c": 19.316}, "sites": [["Cs", "18f", 0.0244, 0.4143, 0.9141], ["Zn", "3a", 0, 0, 0], ["Cl", "6c", 0, 0, 0.3514], ["Cl", "18f", 0.01, 0.2191, 0.0738]], "relaxed_in": "r²SCAN+rVV10", "starting_structure": "a guess, made by putting other elements into a known structure and scaling its cell"}, "ground_state": {"method": "r²SCAN+rVV10", "program": "dft", "energy_above_hull_meV_per_atom": 86, "magnetic_order": "none"}, "notes_on_the_results": {"notes": ["Without the coupling, neither edge is a threefold level that lies clear of the other bands, so no split-off energy is given."]}, "run_times": {"this_property": ["r²SCAN single point, 2 runs (15 atoms): 9 s (3×3×3 k-mesh) and 18 s (80 k-points) on 4 vCPUs (Intel Xeon).", "r²SCAN single point with band energies (15 atoms, 3×3×3 k-mesh, bands at 43 k-points): 11 s on 16 vCPUs (Intel Xeon).", "r²SCAN single point with band energies (15 atoms, 3×3×3 k-mesh, bands at 18 k-points): 17 s on 4 vCPUs (Intel Xeon).", "r²SCAN+SOC single point with band energies (15 atoms, 3×3×3 k-mesh, with a search for the band edges over many further k-points): 20 s on 16 vCPUs (Intel Xeon).", "Together these used 11 vCPU-minutes."]}}